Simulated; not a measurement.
{"formula": "CeEuAl2O6", "space_group": "Imm2", "property": "magnetic ground state among collinear orders", "method": {"name": "r²SCAN", "program": "dft", "known_error": "On compounds of Ce, Yb and the actinides in our tests, it told rightly whether a magnet has a net moment or is an antiferromagnet in 29 of 41, and gave moments to 30 of 43 that have no magnetic order. Its competing phases and elements may have used any of our builds. Put on one zero, their energies agreed within 0.13 meV per atom in nine of ten, but about one magnetic run in fifty ended in another state."}, "notes": ["The moments are spins alone, and a site's is that within a sphere whose radius is about 0.4 of its atom's shortest bond.", "r²SCAN leaves the 4f electron of trivalent Ce at the Fermi level, which can make an insulator a metal. A partly filled 4f shell has several states in r²SCAN, and a calculation can end in one that is up to 0.1 eV per atom above the lowest. r²SCAN puts Eu's filled 4f levels too high, which narrows the gap of a compound of divalent Eu or closes it, and its volume can be 5% too small. It also binds trivalent Eu too weakly, by about 0.6 eV for each Eu atom beyond its usual error, in our test against measurement.", "Without a U, r²SCAN can turn an insulating oxide or halide with moments into a metal.", "r²SCAN can give a metal moments that are too large, or that the real one lacks, and can choose the wrong order.", "The moment on Ce is the spin alone, without the orbital moment, which opposes the spin and is usually larger."], "caution": "Some of these results are doubtful; see the notes after them.", "values": {"magnetic_order": "ferrimagnetic", "kind_of_order_is_decided_in_this_method": false, "net_moment_μB_per_formula_unit": 5.78, "magnetisation_T": 0.64, "site_moments_μB": {"Ce": -0.57, "Eu": 6.25}, "spin_polarisation_at_fermi_level_percent": -10, "list_of_orders": [{"order": "parallel spins", "energy_meV_per_magnetic_atom": 0}, {"order": "spins opposed in half of the Ce–Eu pairs at 3.75 Å, 1/3 of the Ce–Ce pairs at 5.29 Å, 1/3 of the Eu–Eu pairs at 5.29 Å and 2/3 of the Ce–Ce pairs at 5.31 Å", "energy_meV_per_magnetic_atom": 1.3}, {"order": "spins opposed in 2/3 of the Ce–Eu pairs at 3.75 Å, 2/3 of the Ce–Ce pairs at 5.29 Å, 2/3 of the Eu–Eu pairs at 5.29 Å and 2/3 of the Ce–Ce pairs at 5.31 Å", "energy_meV_per_magnetic_atom": 5.8}]}, "structure": {"cell": {"a": 5.294, "b": 7.466, "c": 5.333}, "sites": [["Ce", "2a", 0, 0, 0], ["Eu", "2b", 0, 0.5, 0.0079], ["Al", "4d", 0, 0.251, 0.5042], ["O", "2a", 0, 0, 0.4366], ["O", "2b", 0, 0.5, 0.5625], ["O", "8e", 0.2475, 0.2168, 0.7566]], "relaxed_in": "r²SCAN", "starting_structure": "a calculated one, made by putting other elements into a structure from the Materials Project or the Crystallography Open Database and relaxing it with the learned potential PET-OMat"}, "ground_state": {"method": "r²SCAN", "program": "dft", "energy_above_hull_meV_per_atom": 0}, "notes_on_the_results": {"notes": ["By their coarse meshes of k-points, the list's energies can be several meV off.", "The polarisation is averaged over about 0.1 eV, and is negative since it favours the minority spin.", "The crystal's relaxation began in space group R32 with 10 atoms in the primitive cell, and didn't keep that symmetry.", "Its Eu has a moment of about 6 μB, which marks it as trivalent, or nearly so. The real trivalent ion has no moment in its ground state, since its orbital moment, which is left out here, cancels its spin. r²SCAN also puts its one empty majority-spin 4f level at or just above the Fermi level, which closes any real gap or makes it far too narrow.", "The magnetic order is undecided, since the lowest states are too close to rank with confidence. One of them has opposed spins and no net moment, and the values are for another. Spins are opposed in all of the Ce–Eu pairs at 3.73 Å and in all at 3.79 Å. The pairs that O bridges at over 140° are Ce–O–Ce at 5.30 Å (166 to 173°) and 5.33 Å (180°), all parallel; and Eu–O–Eu at 5.30 Å (164 to 172°) and 5.33 Å (180°), all parallel.", "This is the lowest state found from ten collinear starts. The list's distances and energies, per Ce or Eu atom, are from rougher runs with fewer k-points, on the structure relaxed from parallel spins. The order that ends lowest has all of Ce–Eu at 3.75 Å, none of Ce–Ce at 5.29 Å, none of Eu–Eu at 5.29 Å and none of Ce–Ce at 5.31 Å opposed. With the two compared states relaxed and with the full k-points, this state lies 5.6 meV per Ce or Eu atom below parallel spins. The list leaves out further states, from +6.2 up.", "This order would keep the crystal's symmetry, but gains by a distortion that changes it, to which another order led.", "The minority spin has a gap of 0.61 eV, with the Fermi level within 0.05 eV of its lower edge."]}}